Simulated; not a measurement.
{"formula": "BaCu2Te2", "space_group": "I4/mmm", "property": "effective masses", "method": {"name": "r²SCAN+rVV10 without spin–orbit coupling or phonons, as the bare bands' conductivity masses, averaged over each edge's carriers at 300 K", "program": "The DFT code and BoltzTraP2 26.3.1"}, "notes": ["A carrier's mass is the harmonic mean over directions.", "The distance to the next band is the least at one k-point, among the states within 0.1 eV of the edge.", "Spin–orbit coupling on its heavy atoms can change the masses markedly.", "The remaining notes are on the crystal's structure and ground state.", "The ground state's two gaps alone don't show whether spin–orbit coupling has inverted the bands.", "r²SCAN+rVV10 puts Cu's and Ag's filled d levels too high, so such a compound's gap is typically 0.6 to 1.1 eV too narrow, and can close.", "With spin–orbit coupling a gap in r²SCAN+rVV10 is usually too narrow, unless the bands are inverted, so it needn't be nearer the real one than the gap without."], "caution": "Some of these results are doubtful; see the notes after them.", "values": {"electron_mass_mₑ": 0.3, "electron_masses_by_direction_mₑ": {"in the ab plane": 0.2, "along c": 39}, "electron_density_of_states_mass_mₑ": 0.98, "effective_density_of_conduction_states_at_300_K_per_cm3": 2.4e+19, "conduction_bottom_at": "Γ", "distance_to_the_next_conduction_band_eV": 1.45, "hole_mass_mₑ": 0.44, "hole_masses_by_direction_mₑ": {"in the ab plane": 1.4, "along c": 0.19}, "hole_density_of_states_mass_mₑ": 0.7, "effective_density_of_valence_states_at_300_K_per_cm3": 1.5e+19, "valence_top_at": "Γ", "distance_to_the_next_valence_band_eV": 0.04}, "structure": {"cell": {"a": 4.248, "c": 14.054}, "sites": [["Ba", "2a", 0, 0, 0], ["Cu", "4d", 0, 0.5, 0.25], ["Te", "4e", 0, 0, 0.3623]], "relaxed_in": "r²SCAN+rVV10", "starting_structure": "a calculated one from the Open Quantum Materials Database"}, "ground_state": {"method": "r²SCAN+rVV10", "program": "dft", "energy_above_hull_meV_per_atom": 66, "magnetic_order": "none"}, "notes_on_the_results": {"notes": ["The gap of these bands, 0.34 eV, is well under HSE06's with spin–orbit coupling, 0.58, so a light band's mass is probably too light.", "The remaining notes are on the crystal's structure and ground state.", "Another structure of this formula, one from the Materials Project in space group Pnma, lies 49 meV per atom below the crystal."], "on_the_method": {"known_error": "These bands' gap is far from HSE06's, which our tests don't cover, and a light band's mass can then be off by a factor of two or more."}}, "run_times": {"this_property": ["r²SCAN+rVV10 single point with band energies, 2 runs (5 atoms, 200 k-points): 12 s (bands at 151 k-points) and 13 s (bands at 48 k-points) on 4 vCPUs (AMD EPYC).", "r²SCAN+rVV10 single point with band energies, 4 runs (5 atoms, 200 k-points): from 6 s (bands at 245 k-points) to 9 s (bands at 247 k-points) on 16 vCPUs (AMD EPYC), summing to 31 s.", "BoltzTraP2, band interpolation and Boltzmann transport (5 atoms, 4 bands, 659 irreducible k-points): 46 s on 4 vCPUs (Intel Xeon).", "Together these used 13 vCPU-minutes."]}}